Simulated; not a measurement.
{"formula": "Sr6ScCr(BO3)6", "space_group": "R-3", "property": "band gap", "method": {"name": "HSE06, without phonons or spin–orbit coupling", "program": "dft", "known_error": "In our tests on 44 magnetic insulators of 3d metals, HSE06 missed the measured gap, mostly an edge of absorption, by 0.7 eV on average, and was usually too wide."}, "notes": ["The least direct gap is taken within one spin.", "Excitations within a partly filled d shell can absorb light far below this gap.", "Coordinates of k are in the reciprocal axes of the conventional cell.", "The remaining notes are on the crystal's structure and ground state.", "r²SCAN+U can choose the wrong magnetic order, or give one to a crystal that really has none."], "caution": "The crystal's structure or ground state is in some doubt; see the notes after the results.", "structure": {"cell": {"a": 12.069, "c": 9.062}, "sites": [["Sr", "18f", 0.0409, 0.4722, 0.3053], ["Sc", "3a", 0, 0, 0], ["Cr", "3b", 0, 0, 0.5], ["B", "18f", 0.0559, 0.1887, 0.2361], ["O", "18f", 0.0093, 0.2644, 0.1874], ["O", "18f", 0.0294, 0.8767, 0.1425], ["O", "18f", 0.0463, 0.1575, 0.3846]], "relaxed_in": "r²SCAN+U (U = 1 eV on Cr)", "starting_structure": "a calculated one from the Materials Cloud three-dimensional crystals database, as copied in the data set Massive Atomic Diversity"}, "values": {"band_gap_eV": 5.42, "gap_type": "indirect, but nearly direct", "valence_top_at": "zone-boundary point k = (0.5, 0, 0.5)", "conduction_bottom_at": "Γ", "least_direct_gap_eV": 5.44, "least_direct_gap_at": "Γ", "sizes_of_the_largest_moments_within_atomic_spheres_μB": {"Cr": 2.46}}, "ground_state": {"method": "r²SCAN+U", "program": "dft", "energy_above_hull_meV_per_atom": 0, "band_gap_eV": 3.88, "magnetic_order": "ferromagnetic", "kind_of_order_is_decided_in_this_method": false}, "notes_on_the_results": {"notes": ["Both edges belong to the majority spin.", "The remaining notes are on the crystal's structure and ground state.", "The magnetic order is undecided, since the lowest states are too close to rank with confidence. The spins lie 7.6 Å or more apart and hardly couple, so they would be paramagnetic at all but the lowest temperatures."]}, "run_times": {"this_property": ["HSE06 single point with band energies (32 atoms, 3×3×3 k-mesh, bands at 1 k-point, spin-polarised): 48 s on 16 vCPUs (AMD EPYC)."]}}